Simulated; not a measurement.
{"material": "amorphous Al₀.₆Ge₀.₄O₁.₇ on 4H-SiC", "family": "amorphous insulators on GaN and silicon carbide", "design": {"channel": "4H-SiC", "host": "Al", "guest": "Ge", "share": 0.4, "nitrogen": 0}, "what": "one cell of amorphous Al₀.₆Ge₀.₄O₁.₇", "formula": "Al26Ge17O73", "method": "Quenched from the melt with the learned potential PET-MAD, which also gave the vibrations, and relaxed with its cell in r²SCAN (our DFT code). The gap with vibrations is from one snapshot, so its difference from the gap at rest is noisy. A gap is at Γ. It passes over one filled level for every 20 anions, and up to as many empty ones that are spread over fewer than ten atoms. The optical permittivity is from r²SCAN in VASP.", "check_against_measurements": {"summary": "Barriers for holes were compared with 18 photoemission values from three groups, mostly of simple oxides on GaN. A change of insulator within one group's values was 0.63 eV off, against 1.03 eV for predicting no change, but among the metal oxides alone it was hardly better than predicting no change. Barriers for electrons failed the same check (1.6 eV off, no better than no change), and oxynitrides, the interface's own dipole and the other properties are unchecked.", "properties": {"barrier for holes": {"bar": "missed, with an error in a change of 0.63 eV, where 0.5 was allowed and predicting no change gives 1.03", "least_change_taken_as_resolved": "0.65 eV"}}, "failed": {"barrier for electrons": "an error in a change of 1.63 eV, against a bar of 0.50 and 1.60 for predicting no change"}}, "known_limit": "Against 12 measured cases on GaN and SiC, ten of this method's conduction edges were within about 0.8 eV, as often high as low. MgO's was about 3 eV too low, and that of an oxide of Al and Ti 1.5 eV too high. So a change in the barrier for electrons between insulators was no better than predicting none.", "caveats": ["By our own rule, a cell is partly crystallised if its cations' strongest Bragg peak is over half a perfect crystal's. Glassy ones have 0.15 to 0.4 of it, and some lie between.", "The hybrid's gaps of these glasses can miss those of real films by about 2 eV either way. Silica's is 9.9 eV against a measured 8.9 (Afanas'ev and Stesmans, 2000), and MgO's barriers on GaN are 2.3 eV for holes and 0.1 for electrons, against a measured 1.2 and 2.8 (Supardan and colleagues, 2019)."], "quench_ps": 14.4, "partly_crystallised": false, "density_g_cm3": 3.296, "optical_permittivity_zz": 2.631, "gap_ev": {"r2scan": 3.756, "hse06": 4.919, "dielectric_dependent_pbe0": 7.03, "dielectric_dependent_pbe0_with_vibrations": 6.611}, "cations": {"Al": {"anions_around": 4.308, "median_bond_angstrom": 1.812}, "Ge": {"anions_around": 4.294, "median_bond_angstrom": 1.773}}, "largest_force_left_ev_angstrom": 0.051, "structure_from_learned_potential": {"lattice_angstrom": [[11.638, 0.0, 0.0], [0.0, 11.638, 0.0], [0.0, 0.0, 11.638]], "sites_fractional": [["Al", 0.8899, 0.4661, 0.6353], ["O", 0.4205, 0.3305, 0.7506], ["O", 0.7387, 0.9481, 0.1338], ["O", 0.5738, 0.5456, 0.7894], ["O", 0.3613, 0.1125, 0.6923], ["O", 0.6073, 0.1838, 0.7095], ["Al", 0.3479, 0.6831, 0.8905], ["Al", 0.5553, 0.5479, 0.1604], ["O", 0.4474, 0.5249, 0.6159], ["Ge", 0.7243, 0.8919, 0.7439], ["O", 0.2075, 0.6101, 0.2466], ["O", 0.4831, 0.418, 0.167], ["Ge", 0.4285, 0.0448, 0.9734], ["Ge", 0.0767, 0.0938, 0.0235], ["O", 0.9502, 0.0335, 0.9626], ["O", 0.9917, 0.2215, 0.0662], ["O", 0.4738, 0.2618, 0.2989], ["Ge", 0.0175, 0.7737, 0.2676], ["O", 0.1958, 0.1239, 0.9348], ["O", 0.8568, 0.8, 0.5271], ["Al", 0.7159, 0.0289, 0.9994], ["Al", 0.9024, 0.8863, 0.8993], ["O", 0.95, 0.2338, 0.8285], ["O", 0.0434, 0.8364, 0.8999], ["Al", 0.3673, 0.3462, 0.2377], ["Al", 0.4147, 0.8814, 0.7509], ["O", 0.8761, 0.3861, 0.2743], ["O", 0.3511, 0.9662, 0.8663], ["O", 0.8137, 0.794, 0.9872], ["O", 0.8009, 0.4334, 0.4999], ["O", 0.798, 0.664, 0.1534], ["O", 0.5179, 0.7587, 0.5739], ["O", 0.2689, 0.257, 0.172], ["O", 0.9406, 0.602, 0.65], ["Al", 0.0318, 0.2322, 0.7089], ["Ge", 0.6816, 0.5301, 0.4817], ["O", 0.4459, 0.1782, 0.9186], ["O", 0.1503, 0.2438, 0.4773], ["O", 0.6811, 0.6101, 0.6033], ["Al", 0.9947, 0.2924, 0.208], ["Al", 0.3342, 0.5978, 0.3231], ["O", 0.5613, 0.0552, 0.2979], ["Ge", 0.1342, 0.3833, 0.5285], ["O", 0.2871, 0.0594, 0.3244], ["O", 0.2732, 0.3955, 0.5843], ["O", 0.0892, 0.4075, 0.1964], ["Ge", 0.6998, 0.4581, 0.8384], ["Al", 0.8877, 0.187, 0.9508], ["O", 0.0265, 0.1745, 0.2945], ["O", 0.5669, 0.9967, 0.0197], ["Al", 0.5907, 0.9764, 0.1738], ["Al", 0.8367, 0.8213, 0.1405], ["Al", 0.533, 0.2491, 0.8212], ["Ge", 0.7708, 0.7805, 0.4123], ["O", 0.7624, 0.9719, 0.8698], ["Al", 0.5343, 0.1773, 0.4067], ["O", 0.8666, 0.8246, 0.3014], ["O", 0.323, 0.6533, 0.4615], ["Ge", 0.1329, 0.8304, 0.7859], ["Al", 0.077, 0.9788, 0.6105], ["Al", 0.3358, 0.255, 0.6374], ["O", 0.341, 0.4462, 0.3558], ["Al", 0.4143, 0.4253, 0.4967], ["O", 0.1869, 0.2264, 0.7239], ["O", 0.0093, 0.1121, 0.6155], ["O", 0.643, 0.8478, 0.3997], ["O", 0.6139, 0.3513, 0.8916], ["O", 0.017, 0.3693, 0.6302], ["O", 0.9905, 0.825, 0.1327], ["O", 0.1364, 0.8197, 0.3402], ["O", 0.7914, 0.4154, 0.7328], ["O", 0.4516, 0.6361, 0.2347], ["O", 0.6782, 0.48, 0.2242], ["O", 0.2317, 0.7289, 0.8086], ["O", 0.5089, 0.8603, 0.2166], ["O", 0.5592, 0.4642, 0.4206], ["Ge", 0.2489, 0.0988, 0.7935], ["O", 0.1103, 0.007, 0.465], ["Ge", 0.268, 0.1101, 0.188], ["Ge", 0.5939, 0.0562, 0.6391], ["Ge", 0.0978, 0.521, 0.288], ["O", 0.5317, 0.0518, 0.5015], ["O", 0.5496, 0.9495, 0.7399], ["O", 0.1564, 0.9838, 0.744], ["Ge", 0.375, 0.773, 0.5292], ["O", 0.7542, 0.6245, 0.38], ["O", 0.142, 0.0371, 0.1425], ["O", 0.7281, 0.9847, 0.6253], ["O", 0.8928, 0.212, 0.4674], ["O", 0.6714, 0.2675, 0.3702], ["O", 0.3501, 0.5341, 0.8678], ["O", 0.0868, 0.4894, 0.4368], ["O", 0.5881, 0.6625, 0.0647], ["O", 0.3713, 0.8787, 0.4152], ["Al", 0.5875, 0.3668, 0.2853], ["Al", 0.813, 0.3129, 0.3987], ["O", 0.0634, 0.8263, 0.6439], ["O", 0.3162, 0.8607, 0.6359], ["Ge", 0.4311, 0.4801, 0.7588], ["O", 0.4538, 0.7377, 0.7898], ["Al", 0.2223, 0.9382, 0.3789], ["O", 0.3755, 0.0371, 0.1111], ["Al", 0.5179, 0.9284, 0.3757], ["Al", 0.4671, 0.7473, 0.128], ["Ge", 0.0303, 0.1539, 0.4454], ["Al", 0.8191, 0.547, 0.2508], ["O", 0.7655, 0.5417, 0.9403], ["O", 0.9769, 0.6187, 0.2816], ["O", 0.8734, 0.842, 0.7521], ["O", 0.4412, 0.2722, 0.5188], ["Al", 0.9274, 0.7462, 0.6443], ["O", 0.3687, 0.7474, 0.021], ["O", 0.6757, 0.7531, 0.7716], ["Ge", 0.5702, 0.6763, 0.6938], ["Al", 0.7355, 0.6652, 0.0127], ["O", 0.7532, 0.1703, 0.006]]}, "structure_after_r2scan": {"lattice_angstrom": [[11.525, -0.092, 0.093], [-0.092, 11.467, -0.27], [0.093, -0.27, 11.841]], "sites_fractional": [["Al", 0.8868, 0.4663, 0.6319], ["O", 0.4202, 0.3331, 0.752], ["O", 0.7359, 0.9523, 0.1334], ["O", 0.5773, 0.5462, 0.7926], ["O", 0.3617, 0.1162, 0.6919], ["O", 0.6088, 0.1899, 0.705], ["Al", 0.3428, 0.6897, 0.8909], ["Al", 0.5556, 0.5394, 0.1592], ["O", 0.4515, 0.5332, 0.6256], ["Ge", 0.7212, 0.896, 0.7418], ["O", 0.2087, 0.6095, 0.2565], ["O", 0.4804, 0.4091, 0.1719], ["Ge", 0.4292, 0.0444, 0.9707], ["Ge", 0.0804, 0.0911, 0.0202], ["O", 0.9518, 0.0337, 0.9572], ["O", 0.998, 0.2194, 0.0703], ["O", 0.4697, 0.2577, 0.304], ["Ge", 0.0144, 0.7736, 0.2637], ["O", 0.1983, 0.1324, 0.9342], ["O", 0.8628, 0.8017, 0.5207], ["Al", 0.7183, 0.031, 0.0026], ["Al", 0.898, 0.884, 0.8944], ["O", 0.9529, 0.2412, 0.8348], ["O", 0.0393, 0.8331, 0.892], ["Al", 0.3634, 0.338, 0.2431], ["Al", 0.4151, 0.8799, 0.7496], ["O", 0.8776, 0.3794, 0.2744], ["O", 0.3494, 0.964, 0.8652], ["O", 0.813, 0.7937, 0.9883], ["O", 0.8027, 0.4349, 0.4966], ["O", 0.7971, 0.6639, 0.1527], ["O", 0.5214, 0.763, 0.5787], ["O", 0.2641, 0.2468, 0.1761], ["O", 0.9393, 0.6041, 0.6472], ["Al", 0.0299, 0.2387, 0.712], ["Ge", 0.6845, 0.5314, 0.4791], ["O", 0.4453, 0.1775, 0.9155], ["O", 0.1521, 0.2464, 0.4765], ["O", 0.6838, 0.6101, 0.6029], ["Al", 0.9993, 0.2848, 0.2141], ["Al", 0.3372, 0.5934, 0.3251], ["O", 0.5598, 0.0553, 0.2995], ["Ge", 0.1341, 0.3886, 0.5314], ["O", 0.2863, 0.0486, 0.3183], ["O", 0.2731, 0.4034, 0.5887], ["O", 0.0969, 0.4006, 0.2087], ["Ge", 0.701, 0.4563, 0.8356], ["Al", 0.8935, 0.1906, 0.9543], ["O", 0.031, 0.1654, 0.2955], ["O", 0.5676, 0.9993, 0.0186], ["Al", 0.5828, 0.98, 0.1701], ["Al", 0.8357, 0.826, 0.14], ["Al", 0.5303, 0.2496, 0.8189], ["Ge", 0.7715, 0.7846, 0.4113], ["O", 0.7601, 0.9715, 0.8714], ["Al", 0.5326, 0.1792, 0.4097], ["O", 0.8652, 0.8301, 0.3001], ["O", 0.333, 0.6462, 0.4653], ["Ge", 0.1318, 0.8327, 0.7798], ["Al", 0.0737, 0.9824, 0.6123], ["Al", 0.3346, 0.2591, 0.6383], ["O", 0.3381, 0.4426, 0.3604], ["Al", 0.4118, 0.4326, 0.5], ["O", 0.1868, 0.2321, 0.7244], ["O", 0.0051, 0.1162, 0.6169], ["O", 0.6397, 0.8436, 0.4007], ["O", 0.6137, 0.3519, 0.8931], ["O", 0.0165, 0.3725, 0.6323], ["O", 0.9911, 0.8216, 0.1319], ["O", 0.133, 0.8173, 0.3393], ["O", 0.7875, 0.4108, 0.7251], ["O", 0.4504, 0.632, 0.2317], ["O", 0.6785, 0.4754, 0.2228], ["O", 0.2313, 0.733, 0.8054], ["O", 0.5095, 0.8574, 0.2151], ["O", 0.5569, 0.4684, 0.4211], ["Ge", 0.2486, 0.1067, 0.7931], ["O", 0.1135, 0.0074, 0.4698], ["Ge", 0.2647, 0.0984, 0.1873], ["Ge", 0.5954, 0.0574, 0.6357], ["Ge", 0.0967, 0.5205, 0.2977], ["O", 0.534, 0.0531, 0.5005], ["O", 0.549, 0.9558, 0.7384], ["O", 0.1517, 0.9898, 0.7448], ["Ge", 0.3802, 0.7743, 0.5303], ["O", 0.7549, 0.6247, 0.3785], ["O", 0.1423, 0.0238, 0.1298], ["O", 0.7302, 0.9851, 0.6247], ["O", 0.8932, 0.2118, 0.4652], ["O", 0.6694, 0.2687, 0.3712], ["O", 0.3442, 0.5375, 0.8703], ["O", 0.0838, 0.493, 0.4439], ["O", 0.5873, 0.651, 0.0635], ["O", 0.3726, 0.8756, 0.4174], ["Al", 0.5849, 0.3642, 0.2873], ["Al", 0.8143, 0.3101, 0.3965], ["O", 0.0658, 0.8269, 0.639], ["O", 0.3163, 0.8618, 0.6367], ["Ge", 0.4321, 0.4843, 0.765], ["O", 0.451, 0.7369, 0.7885], ["Al", 0.2237, 0.9333, 0.3829], ["O", 0.3811, 0.0373, 0.109], ["Al", 0.5195, 0.9269, 0.3714], ["Al", 0.466, 0.7401, 0.1263], ["Ge", 0.0315, 0.1518, 0.445], ["Al", 0.8189, 0.5476, 0.2479], ["O", 0.7746, 0.5398, 0.9351], ["O", 0.9742, 0.6159, 0.2801], ["O", 0.8722, 0.8467, 0.7458], ["O", 0.4397, 0.277, 0.5207], ["Al", 0.9263, 0.7487, 0.6375], ["O", 0.3693, 0.7515, 0.022], ["O", 0.6719, 0.7564, 0.7684], ["Ge", 0.5673, 0.6721, 0.691], ["Al", 0.7374, 0.661, 0.0142], ["O", 0.7583, 0.1742, 0.0105]]}, "run_times": ["r²SCAN and HSE06 on the channel's crystal in our DFT code (8 atoms): 8 s on 16 vCPUs (Intel Xeon).", "melt, quench and vibrations of the glass with PET-MAD, 6 runs (116 atoms): 2,377 to 3,209 s each on 4 vCPUs (AMD EPYC).", "r²SCAN relaxation of the glass in our DFT code, 6 runs (116 atoms): 170 to 387 s each on 16 vCPUs (AMD EPYC, Intel Xeon).", "levels of the glass in our DFT code, once with HSE06 and twice with dielectric-dependent PBE0, 6 runs (116 atoms): 204 to 743 s each on 16 vCPUs (AMD EPYC, Intel Xeon).", "melt and quench of the insulator on the channel with PET-MAD, 10 runs (288 atoms): 1,035 to 1,558 s each on 16 vCPUs (AMD EPYC).", "r²SCAN relaxation of the stack in our DFT code, 10 runs (384 atoms): 183 to 391 s each on 16 vCPUs (AMD EPYC, Intel Xeon)."]}